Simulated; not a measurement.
{"formula": "BaMg2F7", "space_group": "Cmmm", "property": "magnetocrystalline anisotropy and orbital moments", "method": {"name": "r²SCAN with spin–orbit coupling, by second variation with a local stand-in for r²SCAN's exchange–correlation kernel in the spins' response", "program": "dft", "known_error": "Our tests hardly cover such a crystal, and so don't give its error."}, "notes": ["These values belong to the calculated collinear order, which may well not be the real one, and another order would have others.", "Orbital moments are means over a site's atoms, within atomic spheres, in second variation, and positive where parallel to the atom's spin.", "The finest k-mesh has 600 points, with 146 empty bands and a smearing of 0.05 eV.", "The anisotropy is for 0 K, and includes the dipolar energy. We haven't tested the orbital moments against measurements.", "The remaining notes are on the crystal's structure and ground state.", "Where the moments lie on non-metals, the gap in r²SCAN can be far narrower than a hybrid functional's.", "r²SCAN can choose the wrong magnetic order, or give one to a crystal that really has none."], "caution": "Some of these results are doubtful; see the notes after them.", "values": {"anisotropy_constant_MJ_per_m3": 0.024, "anisotropy_energy_meV_per_magnetic_atom": 0.019, "easy_axis": "[1 0.01 0]", "hard_axis": "c", "direction_is_clear_of_the_known_error": false, "orbital_moments_μB": {"spins along [1 0.01 0]": {"F1": 0.0}, "spins along [−0.02 1 0]": {"F1": 0.008}}}, "structure": {"cell": {"a": 6.335, "b": 10.525, "c": 3.897}, "sites": [["Ba", "2a", 0, 0, 0], ["Mg", "4j", 0, 0.2946, 0.5], ["F", "2c", 0.5, 0, 0.5], ["F", "4i", 0, 0.2791, 0], ["F", "8q", 0.2023, 0.1337, 0.5]], "relaxed_in": "r²SCAN", "starting_structure": "a calculated one from the Alexandria database"}, "ground_state": {"method": "r²SCAN", "program": "dft", "energy_above_hull_meV_per_atom": 97, "magnetic_order": "antiferromagnetic"}, "notes_on_the_results": {"notes": ["In the calculated order, spins are opposed in all of the F1–F1 pairs at 3.90 Å. An element's sites are numbered as they come in the structure. The real crystal's pattern can be another.", "These values may be far off, even in sign, since it is an insulator in which F's moment isn't that of a d shell.", "Spin–orbit coupling is added to the collinear state by second variation. In r²SCAN the spin moments within atomic spheres are F1 ±0.59, F3 ±0.08 μB. Without spin–orbit coupling, and on a rough k-mesh, the gap is about 0.6 eV.", "The easiest direction comes out as [1 0.01 0]. Spins along [−0.02 1 0] cost 0.0194 meV per magnetic atom more, and along c, the hardest, 0.0273. The barrier between the first two is K = 0.0240 MJ/m³. K is less than semilocal functionals usually miss by in an insulator, so which direction is easier isn't settled. The order has less symmetry than the crystal, and this is for the domain whose spins are reversed by the shortest step along [1 −1 0] and kept by that along [110].", "In meV per magnetic atom, the energy along [−0.02 1 0] less that along [1 0.01 0] is made of +0.0191 from spin–orbit coupling in second variation and +0.0003 from the dipolar fields of every atom's moment, an anion's too (without a sample's shape). Half the change in each element's spin–orbit energy is Ba +0.0004, Mg +0.0000, F +0.0189. That splits what two elements cause together equally between them, and would add up to the first part if second order were exact."]}, "run_times": {"this_property": ["r²SCAN single point with force-theorem magnetic anisotropy, 2 runs (20 atoms, 75 k-points, spin-polarised): 35 s and 1.9 min (600-point k-mesh for the non-self-consistent bands) on 16 vCPUs (AMD EPYC).", "pymatgen, Ewald sums of magnetic dipoles: 1 s on 4 vCPUs (AMD EPYC).", "Together these used 41 vCPU-minutes."]}}